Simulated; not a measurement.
{"formula": "FrBiCl14", "space_group": "P1", "property": "refractive index and optical absorption", "method": {"name": "r²SCAN+rVV10 by independent particles, moved to HSE06's gap, without excitons, local fields, phonons or spin–orbit coupling", "program": "dft", "known_error": "In our tests on 54 crystals with direct gaps over 1.2 eV, it missed the refractive index measured below the gap by 3% on average, while Abbe numbers were about a quarter too high, and absorption near the edge was often only half the measured."}, "notes": ["Local fields would lower the index and the absorption most for light polarised perpendicular to its layers. In our tests on four layered semiconductors, that index less the one within the layers was 0.2 to 0.6 too high, so a large birefringence may be half the real one, and a small one many times too small or of the wrong sign. If p, d or f levels of Bi form a band edge, spin–orbit coupling mixes them, which can brighten a weak or forbidden transition, though not one that parity forbids, and can shrink the spread between polarisations.", "The onsets share the error of HSE06's gap. In our tests on 150 semiconductors to which it gave 1 to 4 eV, HSE06 missed the measured gap by 0.3 eV on average, and was up to about 1 eV too narrow in ionic ones.", "Coordinates of k are in the reciprocal axes of the conventional cell.", "The remaining notes are on the crystal's structure and ground state.", "Nearly all the compounds of Fr from which the hull is built are copies of like elements' compounds, so a missing competing phase is likelier than usual.", "DFT overbinds the Cl₃⁻ ion. In our test of the free ion, Cl⁻ and Cl₂ bind by 1.07 eV in CCSD(T), but by 1.50 in r²SCAN and 1.29 in HSE06. So a crystal that holds it can seem more stable than it is, by about that difference for each ion. In our tests on three salts of Br₃⁻ and I₃⁻, which are measured from the solid halogens, r²SCAN and HSE06 differed by under 0.1 eV, against 0.6 to 0.7 for those of F₃⁻.", "The gap of a halide in r²SCAN+rVV10 is typically 25 to 35% too narrow, by our tests."], "caution": "Some of these results are doubtful; see the notes after them.", "values": {"refractive_index_at_long_wavelengths": 1.88, "electronic_permittivity": 3.52, "refractive_index_at_589_nm": 1.97, "refractive_index_at_589_nm_by_polarisation": {"at 43° from c": 1.7, "at 32° from a": 2.04, "at 23° from b": 2.14}, "birefringence_at_long_wavelengths": 0.36, "birefringence_at_589_nm": 0.432, "abbe_number": 12, "onset_of_direct_absorption_at_1_per_μm_eV": 3.51, "onset_above_band_gap_eV": 0.04, "onset_of_direct_absorption_at_10_per_μm_eV": 3.66, "direct_absorption_at_589_nm_per_μm": 0, "efficiency_of_an_ideal_solar_cell_0.5_μm_thick_by_direct_absorption_percent": 1.2}, "structure": {"cell": {"a": 7.265, "b": 8.389, "c": 9.569, "alpha": 107.05, "beta": 100.92, "gamma": 94.42}, "sites": [["Fr", "1a", 0, 0, 0], ["Bi", "1a", 0.486, 0.3808, 0.8188], ["Cl", "1a", -0.0403, 0.4449, 0.1745], ["Cl", "1a", 0.0772, 0.3501, 0.343], ["Cl", "1a", 0.1172, 0.3005, 0.6768], ["Cl", "1a", 0.1923, 0.7766, 0.2907], ["Cl", "1a", 0.3345, 0.0122, 0.3534], ["Cl", "1a", 0.3568, 0.7128, 0.9727], ["Cl", "1a", 0.4135, 0.3396, 0.0492], ["Cl", "1a", 0.4598, 0.8798, 0.8706], ["Cl", "1a", 0.4932, 0.3895, 0.4647], ["Cl", "1a", 0.5978, 0.0874, 0.7478], ["Cl", "1a", 0.7596, 0.3546, 0.5608], ["Cl", "1a", 0.8208, 0.5707, 0.9604], ["Cl", "1a", 0.9505, 0.7143, 0.6079], ["Cl", "1a", 1.0305, 0.9613, 0.6275]], "relaxed_in": "r²SCAN+rVV10", "starting_structure": "a guess, made by putting other elements into another crystal's structure, with its cell estimated from like compounds, by learned potentials and a fit to DFT's volumes"}, "ground_state": {"method": "r²SCAN+rVV10", "program": "dft", "energy_above_hull_meV_per_atom": 69, "magnetic_order": "none"}, "notes_on_the_results": {"notes": ["Every transition is moved up by 0.92 eV, which makes the least direct gap 3.51 eV, as in HSE06. The band gap in HSE06 is 3.47 eV, and without phonons nothing is absorbed between the two.", "The transition across r²SCAN+rVV10's least direct gap, at the zone-boundary point k = (0, 0.5, 0), is weak: its Kane energy 2|p|²/m is 0.09 eV, as a mean over polarisations. The first transition at that point whose mean Kane energy is 1 eV or more lies 1.42 eV higher.", "Some polarisation reaches 1 per μm at 3.51 eV, and at 3.66 eV all of them do, a spread of 0.15 eV. The first polarisation lies at 28° from a and the last at 49° from b, 67° apart.", "Up to 11 eV, the mean ε₂, smoothed by 0.1 eV, has 6 peaks, of which the lowest in energy and the most prominent are 2.8 at 3.8 eV, 4.3 at 4.9 eV, 2.6 at 7.8 eV and 2.9 at 9.3 eV.", "Spin–orbit coupling, which is left out, narrows the least direct gap by 0.09 eV, and may move the onsets by as much.", "The remaining notes are on the crystal's structure and ground state.", "The crystal's relaxation moved far from the starting structure."]}, "run_times": {"this_property": ["HSE06 single point with band energies (16 atoms, 24 k-points, bands at 6 k-points): 70 s on 32 vCPUs (Intel Xeon).", "r²SCAN+rVV10 single point with independent-particle optics, 2 runs (16 atoms, 36 k-points): 88 s (1 k-point for the optics, 38 empty bands) and 7.5 min (93 empty bands, k·p interpolation between the k-points) on 16 vCPUs (Intel Xeon).", "Together these used 3.0 vCPU-hours."]}}